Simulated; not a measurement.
{"kind": "a ferroelectric domain wall in a random alloy", "material": "Al₀.₈₃₃Y₀.₀₈₃B₀.₀₈₃N", "phase": "wurtzite (P6₃mc), whose non-polar parent has flat hexagonal layers. That phase is assumed, and needn't be the stable one, nor switch in practice", "condition": "on its own relaxed lattice", "wall": "180° wall on (10-10), the zigzag inversion boundary IDB*", "method": "Plane-wave PAW DFT at 0 K, with no applied field and no zero-point energy, in the DFT code, whose builds are named with the runs below. The main method is r²SCAN+rVV10, on whose forces the structures were relaxed. The periodic cell has 216 sites and two walls, and is 25 Å long. It holds one random arrangement (number 1), with the guests spread evenly over the planes, and its lattice is the single domain's, relaxed in the host's shape. The wall's energy is the mean of four walls, from two cells in which the domains have changed places, so that the alloy's local preference for either domain cancels. One wall was then put at four places, 2.7 Å apart, which climbing elastic bands join, with the wall held flat, so that all the rows of atoms in one plane reverse together. A wall that moves row by row meets lower barriers. The learned potential PET-MAD proposed starts and steps. It relaxed 6 shaken copies of each single domain, 11 of each place of the wall and several starting paths for each band, and DFT tried the lowest. A copy of a single domain in which a row had reversed wasn't counted, though in a rich alloy one can be lower. The values in r²SCAN, PBEsol, LDA and HSE06 are single points on the main method's structures, stretched as each one's lattice of the pure host is, which tend to agree better than separate relaxations would. In a rich alloy the pure host's stretch leaves the other methods under stress. The DFT code's energies are on a shifted 2×2×1 k-mesh, at a cutoff of 540 eV (510 in HSE06). Its search for lower electronic states was on for each of those points, which were closed shells, without spin.", "numerical_checks": "One arrangement in a small cell is only a sample. Along one series of AlScN the wall's energy strayed from a smooth trend by up to about 20%. Barriers hold only for the cell that is named, since in AlN eight lone defects' effects on one changed by 100% of their mean size, on average, in a cell of twice the area.", "series": ["The 180° wall on (10-10), the zigzag inversion boundary IDB*, in AlN alloyed with Y and B in the ratio 1:1, in arrangement 1, changing the share of its Al that is replaced", "The 180° wall on (10-10), the zigzag inversion boundary IDB*, in AlN with about 17% of its Al replaced, in arrangement 1, changing the guests"], "lab_check": "No measured barrier or binding energy was found, nor any directly measured wall energy, so those are unchecked. The main method met five of six marks on walls' structure and gap, which were set beforehand. At GaN's (10-10) wall one domain's Ga layers lie 7.5 pm along c from the other's N layers, against a measured 8 ± 1 (7% less), and the wall expands by 4.7 pm, against 0 ± 4, which is the miss (1.7% of the planes' spacing; Labat et al., doi:10.1021/acsnano.5b03857). That plane is lower than (11-20), as is seen. The gap there is unchanged within 0.4%, where luminescence suggests a fall of 0.55% (arXiv:1607.04036). That met its mark only barely, so small changes of a gap shouldn't be trusted. In GaN with 31% Sc, the steps between facing columns are 2% larger for the metals, and 15% smaller for N, than those imaged in a film that its authors modelled at that share (arXiv:2312.08645).", "doubts": ["Some of these results are doubtful; see the notes after them."], "wall_energy_mJ_per_m2": {"r²SCAN+rVV10": 230, "r²SCAN": 214, "PBEsol": 234, "LDA": 253, "HSE06": 218}, "mean_barrier_of_the_three_steps_in_both_directions_mJ_per_m2": {"r²SCAN+rVV10": 544, "r²SCAN": 547, "PBEsol": 491, "LDA": 511, "HSE06": 542}, "agreement": "The methods agree on the sign of the wall's energy, and span 15% of the largest value. The methods agree on the sign of the mean barrier to one step of the wall, and span 10% of the largest value.", "frame": "The wall lies in the xy plane, with the domain A above it and B below, and a step moves it upwards, so that B grows. From the non-polar parent, A's cations are shifted against its anions towards +x, and B's towards −x, and at a 90° wall both towards +z as well. A row is a line of atoms along x.", "steps": [{"band": 1, "cations_in_the_rows_that_reverse": {"Al": 10, "Y": 1, "B": 1}, "barrier_upwards_and_downwards_eV": {"r²SCAN+rVV10": [3.234, 3.193], "r²SCAN": [3.256, 3.232], "PBEsol": [2.949, 2.88], "LDA": [3.03, 2.951], "HSE06": [3.226, 3.207]}}, {"band": 2, "cations_in_the_rows_that_reverse": {"Al": 10, "Y": 1, "B": 1}, "barrier_upwards_and_downwards_eV": {"r²SCAN+rVV10": [2.807, 2.978], "r²SCAN": [2.798, 2.992], "PBEsol": [2.567, 2.672], "LDA": [2.661, 2.745], "HSE06": [2.768, 2.931]}}, {"band": 3, "cations_in_the_rows_that_reverse": {"Al": 10, "Y": 1, "B": 1}, "barrier_upwards_and_downwards_eV": {"r²SCAN+rVV10": [2.902, 3.926], "r²SCAN": [2.938, 3.967], "PBEsol": [2.626, 3.56], "LDA": [2.67, 3.619], "HSE06": [2.895, 3.918]}}], "in_r²SCAN+rVV10": {"lattice_Å": {"a": 3.144, "c": 4.952}, "shift_between_the_domains_as_a_share_of_the_pure_host's": 0.995, "wall's_area_in_the_cell_Å2": 93.4, "pure_host's_wall_energy_mJ_per_m2": 257, "bonds_and_charges": {"about": "An ion's neighbours are the counter-ions within 1.27 times the mean of its three shortest bonds.", "in_a_single_domain": {"Al": {"ions_by_number_of_neighbours": {"4": 90}, "shortest_mean_longest_bond_Å": [1.808, 1.898, 2.046], "least_and_most_Bader_charge": [2.48, 2.5]}, "N": {"least_and_most_Bader_charge": [-2.51, -2.19]}, "Y": {"ions_by_number_of_neighbours": {"4": 7, "5": 2}, "shortest_mean_longest_bond_Å": [2.145, 2.218, 2.626], "least_and_most_Bader_charge": [1.95, 2.05]}, "B": {"ions_by_number_of_neighbours": {"3": 6, "4": 3}, "shortest_mean_longest_bond_Å": [1.442, 1.583, 1.83], "least_and_most_Bader_charge": [2.13, 2.26]}}, "within_2.9_Å_of_the_walls": {"Al": {"ions_by_number_of_neighbours": {"4": 40}, "shortest_mean_longest_bond_Å": [1.813, 1.891, 2.118], "least_and_most_Bader_charge": [2.49, 2.51]}, "N": {"least_and_most_Bader_charge": [-2.51, -2.35]}, "Y": {"ions_by_number_of_neighbours": {"4": 1, "5": 3}, "shortest_mean_longest_bond_Å": [2.137, 2.258, 2.64], "least_and_most_Bader_charge": [1.98, 2.02]}, "B": {"ions_by_number_of_neighbours": {"3": 4}, "shortest_mean_longest_bond_Å": [1.45, 1.524, 1.59], "least_and_most_Bader_charge": [2.24, 2.27]}}}}, "gap_on_the_k-mesh,_which_misses_Γ,_in_a_single_domain_and_with_the_walls_eV": {"r²SCAN+rVV10": [3.35, 3.96], "HSE06": [4.09, 4.72]}, "structure_in_r²SCAN+rVV10": {"about": "The atoms within 2.9 Å of the plane where the domains were joined, in Å.", "cell": [[9.905, 0.0, 0.0], [0.0, 9.431, 0.0], [-0.11, 1.635, 24.567]], "atoms": ["Al -0.385 6.326 -1.817", "N 2.624 6.316 -2.087", "Al -0.564 0.042 -1.875", "N 2.591 0.014 -1.833", "Al -0.373 3.208 -1.832", "N 2.662 3.203 -1.825", "Al 4.545 6.175 -1.816", "N 7.610 6.387 -1.700", "Y 4.881 -0.061 -1.730", "N 7.494 0.196 -1.996", "Al 4.546 3.186 -1.764", "N 7.655 3.271 -1.853", "Al 1.980 7.843 -1.156", "N 0.097 7.925 -1.056", "Al 2.019 1.612 -1.045", "N 0.082 1.602 -0.993", "Al 2.105 4.781 -1.001", "N 0.202 4.766 -0.948", "B 6.903 7.274 -0.719", "N 5.460 7.459 -0.769", "Al 7.175 1.683 -0.965", "N 5.279 1.822 -0.801", "Al 7.014 4.741 -0.950", "N 5.108 4.701 -0.847", "Al 0.239 7.800 0.808", "N 2.133 7.603 0.650", "Al 0.243 1.600 0.888", "N 2.147 1.717 0.778", "Al 0.336 4.691 0.927", "N 2.251 4.714 0.923", "Al 5.460 7.699 1.076", "N 7.385 7.521 0.776", "Al 5.441 1.619 1.006", "N 7.355 1.572 0.951", "Al 5.266 4.744 1.032", "N 7.266 4.889 0.977", "Y 2.738 9.349 1.806", "N -0.165 9.372 1.781", "Al 2.824 3.121 1.740", "N -0.250 3.167 1.800", "Al 2.785 6.292 1.741", "N -0.495 6.241 1.677", "Al 7.825 9.330 1.786", "N 5.021 9.374 1.756", "Al 7.809 3.195 1.839", "N 4.752 3.135 1.862", "B 7.983 6.194 1.274", "N 4.696 6.268 1.950"]}, "notes_on_the_results": {"doubts": ["As those two cells relaxed, 1 of their 108 rows moved by over a third of a reversal, so the walls aren't all flat."]}, "run_times": ["r²SCAN+rVV10 relaxation of the unit cell, with starts or steps proposed by the learned potential PET-MAD, and its Berry phases (4 atoms): 26 s on 8 vCPUs (AMD EPYC).", "r²SCAN+rVV10 relaxations and elastic bands of a clean wall in the DFT code, with starts or steps proposed by the learned potential PET-MAD (36 atoms): 259 s on 8 vCPUs (AMD EPYC).", "r²SCAN+rVV10 single points, with a search for lower electronic states (36 atoms): 39 s on 8 vCPUs (AMD EPYC).", "r²SCAN+rVV10 relaxations of the alloy's two single domains, in the DFT code, with starts or steps proposed by the learned potential PET-MAD (216 atoms): 1,109 s on 16 vCPUs (Intel Xeon).", "r²SCAN+rVV10 relaxations of the alloy with the wall at one place, in the DFT code, with starts or steps proposed by the learned potential PET-MAD, 5 runs (216 atoms): 174 to 426 s each on 16 vCPUs (AMD EPYC, Intel Xeon).", "r²SCAN+rVV10 elastic bands of one step of the wall, in the DFT code, with starts or steps proposed by the learned potential PET-MAD, 3 runs (216 atoms): 2,123 to 3,082 s each on 16 vCPUs (AMD EPYC, Intel Xeon).", "r²SCAN+rVV10 single points, with a search for lower electronic states (216 atoms): 2,710 s on 16 vCPUs (Intel Xeon).", "r²SCAN relaxation of the unit cell, with starts or steps proposed by the learned potential PET-MAD, and its Berry phases (4 atoms): 22 s on 8 vCPUs (AMD EPYC).", "r²SCAN single points, with a search for lower electronic states (216 atoms): 1,321 s on 16 vCPUs (Intel Xeon).", "PBEsol relaxation of the unit cell, with starts or steps proposed by the learned potential PET-MAD, and its Berry phases (4 atoms): 20 s on 8 vCPUs (AMD EPYC).", "PBEsol single points, with a search for lower electronic states (216 atoms): 469 s on 16 vCPUs (Intel Xeon).", "LDA relaxation of the unit cell, with starts or steps proposed by the learned potential PET-MAD, and its Berry phases (4 atoms): 17 s on 8 vCPUs (AMD EPYC).", "LDA single points, with a search for lower electronic states (216 atoms): 1,135 s on 16 vCPUs (Intel Xeon).", "HSE06 relaxation of the unit cell, with starts or steps proposed by the learned potential PET-MAD (4 atoms): 19 s on 8 vCPUs (AMD EPYC).", "HSE06 single points, with a search for lower electronic states (216 atoms): 10,660 s on 16 vCPUs (Intel Xeon)."]}